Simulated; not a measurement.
{"formula": "BaMoO4", "space_group": "P2_1/m", "property": "band gap", "method": {"name": "HSE06, without phonons or spin–orbit coupling, but for the values that name the coupling", "program": "dft"}, "notes": ["HSE06's band edges were sought on its k-mesh, at points where the ground state's bands lie at or near their edges, and where its own levels pointed to a narrower gap. So a place that symmetry doesn't fix is usually taken from those bands, and is only rough.", "Coordinates of k are in the reciprocal axes of the conventional cell."], "caution": "The crystal's structure or ground state is in some doubt; see the notes after the results.", "values": {"band_gap_eV": 5.6, "gap_type": "indirect, but nearly direct", "valence_top_at": "near k = (0.5, 0.23, −0.5)", "conduction_bottom_at": "near k = (0.39, 0, 0.22)", "least_direct_gap_eV": 5.63, "least_direct_gap_at": "near k = (0.5, 0.46, −0.47)", "band_gap_with_spin_orbit_eV": 5.6}, "measured": ["Measured on BaMoO4 (I41/a): band gap 4.43 eV (Urbach fit of absorption edge).", "Measured on BaMoO4 (scheelite, I41/a): optical gap 4.5 eV (powder, ball-milled 5 h at 500 rpm, crystallite size 24 nm, UV-Vis absorption).", "Measured on BaMoO4 (scheelite, I41/a): optical gap 4.3 eV (powder, solid-state synthesis at 900 C, crystallite size 154 nm, UV-Vis absorption)."], "structure": {"cell": {"a": 4.746, "b": 5.871, "c": 7.492, "beta": 98.77}, "sites": [["Ba", "2e", 0.1579, 0.25, 0.3157], ["Mo", "2e", 0.4341, 0.25, 0.789], ["O", "2e", 0.3615, 0.25, 0.012], ["O", "2e", 0.8044, 0.25, 0.7893], ["O", "4f", 0.3055, 0.0088, 0.6559]], "relaxed_in": "r²SCAN", "starting_structure": "a calculated one from the Alexandria database"}, "ground_state": {"method": "r²SCAN", "program": "dft", "energy_above_hull_meV_per_atom": 55, "band_gap_eV": 4.5, "magnetic_order": "none"}, "notes_on_the_results": {"notes": ["Spin–orbit coupling doesn't change the gap in r²SCAN on this structure, and so is taken not to change HSE06's.", "The remaining notes are on the crystal's structure and ground state.", "The crystal lies 55 meV per atom above another structure of this formula, a measured one (COD 2300459) in space group I4_1/a."], "on_the_method": {"known_error": "In our tests on 35 oxides of early transition metals to which it gave over 4 eV, HSE06's gap was always wider than the measured one, mostly an edge of absorption, by 1.0 eV on average."}}, "run_times": {"this_property": ["HSE06 single point with band energies (12 atoms, 30 k-points, bands at 12 k-points): 23 s on 16 vCPUs (AMD EPYC).", "r²SCAN+SOC single point with band energies (12 atoms, 40 k-points, with a search for the band edges over many further k-points): 15 s on 16 vCPUs (AMD EPYC).", "Together these used 10 vCPU-minutes.", "Of these, the runs added for a study of the band edges with spin–orbit coupling (methods run: r²SCAN+SOC) used 4.0 vCPU-minutes.", "A calculation may also rest on runs that weren't added for it."]}}